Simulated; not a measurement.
{"formula": "C36H26N8", "space_group": "P-1", "property": "band gap", "method": {"name": "HSE06, without phonons or spin–orbit coupling, but for the values that name the coupling", "program": "dft", "known_error": ""}, "notes": ["Coordinates of k are in the reciprocal axes of the conventional cell."], "values": {"band_gap_eV": 2.52, "gap_type": "indirect", "valence_top_at": "zone-boundary point k = (0, 0, 0.5)", "conduction_bottom_at": "zone-boundary point k = (0.5, −0.5, 0.5)", "least_direct_gap_eV": 2.78, "least_direct_gap_at": "zone-boundary point k = (0.5, −0.5, 0.5)", "band_gap_with_spin_orbit_eV": 2.52}, "structure": {"cell": {"a": 5.621, "b": 8.481, "c": 14.342, "alpha": 103.97, "beta": 91.34, "gamma": 95.3}, "sites": [["C", "2i", -0.0003, 0.0217, 0.2882], ["C", "2i", 0.0078, 0.8718, 0.0918], ["C", "2i", 0.0173, 0.8966, 0.61], ["C", "2i", 0.0773, 0.3101, 0.5358], ["C", "2i", 0.1417, 0.2346, 0.4425], ["C", "2i", 0.1776, 0.1734, 0.8541], ["C", "2i", 0.1822, 0.0989, 0.757], ["C", "2i", 0.1879, 0.0648, 0.2336], ["C", "2i", 0.1906, 0.9901, 0.1362], ["C", "2i", 0.2168, 0.5649, 0.6593], ["C", "2i", 0.2433, 0.8638, 0.4743], ["C", "2i", 0.3023, 0.5472, 0.1839], ["C", "2i", 0.3248, 0.6507, 0.8346], ["C", "2i", 0.3431, 0.4481, 0.0946], ["C", "2i", 0.3668, 0.5518, 0.7448], ["C", "2i", 0.3989, 0.4403, 0.4968], ["C", "2i", 0.4478, 0.5471, 0.2637], ["C", "2i", 0.4693, 0.6504, 0.9145], ["H", "2i", 0.0092, 0.8152, 0.0155], ["H", "2i", 0.027, 0.5543, 0.6744], ["H", "2i", 0.157, 0.6246, 0.1924], ["H", "2i", 0.1798, 0.7286, 0.8416], ["H", "2i", 0.2311, 0.4489, 0.0321], ["H", "2i", 0.2643, 0.6842, 0.6452], ["H", "2i", 0.3193, 0.2674, 0.8868], ["H", "2i", 0.327, 0.1325, 0.715], ["H", "2i", 0.3296, 0.1577, 0.2673], ["H", "2i", 0.336, 0.0259, 0.0949], ["H", "2i", 0.4002, 0.9085, 0.4416], ["H", "2i", 0.4103, 0.6229, 0.3328], ["H", "2i", 0.4349, 0.727, 0.9842], ["N", "2i", 0.1116, 0.7338, 0.4198], ["N", "2i", 0.2077, 0.9435, 0.5643], ["N", "2i", 0.2416, 0.4424, 0.5699], ["N", "2i", 0.344, 0.3178, 0.4204]], "relaxed_in": "r²SCAN+rVV10", "starting_structure": "a measured one from the Crystallography Open Database"}, "ground_state": {"method": "r²SCAN+rVV10", "program": "dft", "energy_above_hull_meV_per_atom": 199, "band_gap_eV": 1.97, "magnetic_order": "none"}, "notes_on_the_results": {"notes": ["Spin–orbit coupling doesn't change the gap in r²SCAN on this structure, and so is taken not to change HSE06's."]}, "run_times": {"this_property": ["HSE06 single point with band energies (70 atoms, 18 k-points, bands at 7 k-points): 97 s on 32 vCPUs (Intel Xeon).", "r²SCAN single point, 2 runs (70 atoms): 15 s (24 k-points) and 46 s (64 k-points) on 16 vCPUs (Intel Xeon).", "r²SCAN single point with band energies, 3 runs (70 atoms, 24 k-points): from 25 s (bands at 15 k-points) to 48 s (bands at 103 k-points) on 16 vCPUs (Intel Xeon), summing to 1.9 min.", "r²SCAN+SOC single point with band energies (70 atoms, 24 k-points, with a search for the band edges over many further k-points): 40 s on 16 vCPUs (Intel Xeon).", "Together these used 1.8 vCPU-hours.", "Of these, the runs added for a study of the band edges with spin–orbit coupling (methods run: r²SCAN, r²SCAN+SOC) used 57 vCPU-minutes.", "A calculation may also rest on runs that weren't added for it."]}}